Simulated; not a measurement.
{"material": "amorphous SiO₂/largely crystalline HfO₂ with an oxide layer of 50% In and 50% Nb, at 10.9×10¹⁴ cations/cm²", "family": "thinner and thicker dipole layers between amorphous silica and largely crystalline hafnia", "design": {"dopant": "Nb", "codopant": "In", "share": 50, "cations": 12}, "added_cations_1e14_per_cm2": {"In": 5.44, "Nb": 5.44}, "method": "Learned potentials made this structure. NEP89 quenched the two films, and PET-MAD relaxed them, and then, with every mass set to 25 u, melted the middle of the stack at 5000 K, held it at 3200 K for 4.5 ps, cooled it to 1400 K in 9 ps and then to 100 K, and relaxed it. r²SCAN at 500 eV (PAW, Γ point, dipole correction) then relaxed it for up to 12 steps, towards 0.12 eV/Å. Atoms tagged 0 stayed where the potentials put them, and those tagged 2 moved as one body. The undoped stacks' and crystalline oxides' values were calculated beforehand in the DFT code, with the same PAW files. A threshold shift is the vacuum step of a blank, which is the same stack with a layer of HfO₂, less this stack's. The blank's layer has as many cations as this one. What HSE06 adds to the blank is taken from a blank with eight. No cell was tested for whether bonds still join the silica to the hafnia.", "check_against_measurements": "At this dose the method failed its check. With La, Al and Y, mean shifts from the blank were 0.37 V off, where predicting no shift gives 0.29, though the three came out in the measured order. From the stack with no layer, which wasn't the check's zero, they were 0.20 V off. The measured values were interpolated or scaled from other doses, and the other elements and quantities are unchecked at this one. No measured shift was compared for In. No measured shift was compared for Nb.", "limits": "There is no silicon channel, gate metal or fixed charge, and the layer was put at the interface by hand. The potentials have no explicit long-range electrostatics. PET-MAD's energies favour large dipoles more than r²SCAN's do, so it probably exaggerates differences between layers. The slab's free faces can set its gap. The melt's height is fixed by an assumed volume for each oxide, which the added thickness mostly repeats.", "note": "This is one small glass. Its step scatters from glass to glass by 0.6 to 1.2 V, depending on the layer, so only the mean of many is a prediction. A state's shares are as the DFT code divides it among the atoms, and another division would give other shares.", "zero_of_the_shifts": "The blank only adds HfO₂ to HfO₂, which should shift nothing, yet its vacuum step lies 0.41 ± 0.05 V from that of the stack with no layer, for an unknown cause. So the zero of these shifts is unsure by about that much, and those from the blank were mostly more negative than the measured ones. This layer's mean shift is negative from the blank and positive from the stack with no layer, so the calculation doesn't show which way it moves a threshold.", "threshold_shift_of_all_cells_V": {"mean": -0.185, "standard_error": 0.071, "cells": 127, "mean_from_the_stack_with_no_layer": 0.226}, "r2SCAN": {"vacuum_step_hafnia_less_silica_eV": -1.811, "slab_gap_eV": 3.222, "highest_filled_state_shares": {"O": 0.95, "Si": 0.04, "Hf": 0.0, "In": 0.01, "Nb": 0.0}, "lowest_empty_state_shares": {"O": 0.33, "Si": 0.0, "Hf": 0.07, "In": 0.01, "Nb": 0.59}, "threshold_shift_V": 0.782, "largest_force_left_eV_per_angstrom": 0.355, "dopants": {"In": {"effective_coordination_number": 4.43, "oxygen_bond_angstrom": 2.11, "share_of_its_oxygens_on_Si": 0.35, "share_of_its_oxygens_on_Hf": 0.22}, "Nb": {"effective_coordination_number": 4.6, "oxygen_bond_angstrom": 1.921, "share_of_its_oxygens_on_Si": 0.19, "share_of_its_oxygens_on_Hf": 0.46}}, "Si_O_Si_bridges": 41, "oxygens_on_one_Si": 14, "O_O_bonds": 0}, "structure_from_the_learned_potentials": {"cell_angstrom": [10.5, 10.5, 31.0], "elements": "O Si O Si O O Si Si O Si O Si O O O O Si O O O O Si Si O O O Si O O O O O Si O O O O Si O O O O Si O O Si Si Si O O O Si O O Si O O O O O O Si Si O O O O O Si Si Si Si O Hf O O Hf O O O Hf Hf O O O Hf O Hf O Hf O O Hf O O O O Hf O O O O O Hf Hf O O Hf Hf O O Hf Hf O Hf O O Hf O O O O O O O O Hf O Hf O Hf O O O O O O Hf O O O Hf Hf Hf O In Nb In O O Nb Nb O O Nb O O Nb O O O O O O In O O O O In O O O O O O Nb In In O", "tags": "001110000111110001010111100110010101011101101011111100110110000000000011112222222112121111212222121111112121222222222121111222211122121211112111111111111111111111111111111111111111", "positions_angstrom": [[10.264, 2.8, 5.465], [2.263, 7.018, 7.01], [3.38, 2.591, 13.044], [7.403, 2.156, 10.494], [3.768, 7.032, 10.922], [3.798, 2.827, 8.254], [10.419, 5.594, 7.505], [8.931, 3.667, 5.974], [3.517, 6.931, 6.006], [4.968, 7.886, 11.616], [4.47, 1.089, 10.142], [4.557, 2.669, 9.709], [6.365, 7.072, 11.937], [0.01, 2.83, 12.16], [2.628, 7.058, 8.59], [5.298, 7.05, 7.83], [6.586, 6.3, 8.423], [7.794, 4.899, 14.573], [7.691, 7.498, 8.488], [8.839, 6.754, 10.67], [1.378, 5.684, 6.826], [0.078, 1.244, 12.401], [2.516, 1.828, 14.141], [8.871, 2.535, 9.868], [0.455, 0.39, 11.042], [4.754, 1.205, 6.313], [3.985, 2.627, 6.65], [5.32, 9.142, 10.672], [6.84, 9.913, 13.594], [5.816, 10.239, 8.284], [1.142, 0.468, 6.095], [4.407, 8.322, 13.082], [9.658, 3.0, 8.535], [2.007, 2.781, 15.348], [2.437, 2.69, 6.102], [5.91, 0.038, 16.489], [10.167, 6.987, 8.282], [7.42, 6.088, 11.192], [3.854, 3.676, 10.78], [7.101, 0.572, 10.331], [7.506, 3.908, 5.188], [1.555, 8.486, 10.591], [5.659, 10.486, 9.876], [3.308, 9.922, 7.405], [9.262, 0.542, 13.111], [5.055, 7.336, 6.243], [0.563, 9.634, 10.014], [9.079, 7.617, 9.3], [6.539, 5.654, 9.892], [7.371, 2.42, 12.095], [9.54, 9.065, 9.794], [3.801, 4.02, 12.384], [1.452, 8.335, 6.501], [1.031, 9.946, 8.502], [2.274, 7.05, 10.205], [3.422, 0.611, 14.782], [5.306, 8.948, 6.02], [1.307, 5.851, 10.662], [5.351, 4.334, 12.873], [5.923, 6.235, 5.378], [10.247, 4.506, 8.687], [1.723, 9.815, 7.08], [6.281, 4.722, 5.949], [6.855, 5.044, 7.438], [4.933, 3.802, 6.021], [8.547, 2.899, 7.357], [9.44, 5.187, 6.284], [0.447, 2.175, 7.95], [0.943, 2.064, 6.38], [4.836, 10.209, 6.978], [1.954, 2.519, 16.97], [8.412, 9.895, 13.892], [0.896, 3.469, 17.753], [4.01, 3.488, 19.3], [0.605, 6.35, 25.749], [0.6, 8.792, 25.811], [9.354, 2.404, 25.388], [2.35, 6.399, 23.79], [4.1, 6.349, 25.747], [2.352, 1.152, 23.806], [2.35, 7.645, 25.379], [5.768, 1.027, 21.666], [2.444, 10.254, 20.167], [9.351, 9.124, 23.997], [7.25, 7.357, 21.043], [5.853, 2.404, 25.388], [2.166, 6.451, 16.555], [6.578, 2.046, 16.943], [1.748, 7.899, 21.169], [2.497, 6.107, 21.624], [5.848, 6.403, 23.79], [4.324, 2.336, 21.114], [0.604, 4.986, 24.272], [2.351, 3.87, 23.991], [7.602, 8.792, 25.812], [0.602, 3.548, 25.807], [7.638, 10.41, 22.154], [9.351, 7.648, 25.381], [5.852, 2.456, 18.764], [8.073, 8.997, 18.527], [0.56, 5.42, 22.012], [9.613, 8.158, 21.135], [4.066, 0.021, 22.197], [9.196, 6.217, 21.608], [4.102, 10.238, 24.288], [0.638, 0.054, 22.087], [9.354, 6.4, 23.793], [0.629, 3.924, 19.72], [7.603, 10.24, 24.291], [5.853, 3.874, 23.993], [7.603, 1.106, 25.765], [2.352, 2.402, 25.389], [0.602, 10.238, 24.289], [9.355, 3.87, 23.989], [7.605, 4.986, 24.27], [0.605, 1.105, 25.765], [4.1, 8.79, 25.809], [9.406, 1.53, 21.602], [4.103, 1.104, 25.764], [5.938, 4.651, 20.167], [9.874, 6.535, 16.342], [0.462, 6.046, 18.936], [2.512, 4.837, 20.12], [5.853, 9.128, 24.001], [7.605, 3.549, 25.803], [5.852, 1.156, 23.806], [5.851, 7.646, 25.379], [4.118, 5.08, 22.243], [7.79, 9.179, 20.51], [10.451, 5.839, 13.624], [4.101, 4.986, 24.272], [2.351, 9.125, 23.998], [7.607, 5.139, 22.249], [9.353, 1.151, 23.807], [4.296, 7.331, 21.029], [7.6, 6.352, 25.743], [5.836, 10.0, 20.247], [2.436, 1.371, 21.491], [2.692, 7.917, 18.493], [2.193, 2.436, 19.786], [4.101, 3.547, 25.805], [7.559, 3.59, 19.599], [4.063, 8.855, 19.809], [5.833, 6.008, 21.612], [8.12, 1.037, 17.514], [5.052, 9.73, 14.56], [0.918, 7.291, 17.697], [10.406, 4.865, 11.805], [9.067, 4.881, 20.106], [0.367, 9.072, 18.728], [6.96, 3.665, 13.504], [7.366, 9.323, 16.864], [9.163, 8.438, 13.634], [9.449, 0.05, 20.201], [4.083, 6.822, 17.251], [7.564, 3.947, 17.519], [4.287, 5.288, 18.215], [10.432, 7.384, 14.563], [1.264, 0.976, 13.531], [0.574, 2.614, 21.644], [8.57, 9.968, 15.547], [6.515, 2.543, 14.964], [9.544, 2.478, 19.54], [3.752, 8.588, 15.782], [10.04, 0.809, 18.228], [2.903, 5.195, 12.968], [8.089, 4.872, 12.012], [5.168, 8.132, 18.276], [7.485, 2.303, 21.223], [3.34, 6.811, 14.181], [3.479, 2.65, 17.514], [4.705, 6.17, 15.626], [1.606, 8.0, 14.022], [1.298, 0.95, 17.066], [7.145, 7.595, 16.287], [6.184, 2.935, 9.712], [0.686, 9.253, 20.58], [2.058, 9.79, 15.721], [7.995, 5.656, 16.435], [0.459, 8.672, 16.213]]}, "structure_after_r2SCAN": {"cell_angstrom": [10.5, 10.5, 31.0], "elements": "O Si O Si O O Si Si O Si O Si O O O O Si O O O O Si Si O O O Si O O O O O Si O O O O Si O O O O Si O O Si Si Si O O O Si O O Si O O O O O O Si Si O O O O O Si Si Si Si O Hf O O Hf O O O Hf Hf O O O Hf O Hf O Hf O O Hf O O O O Hf O O O O O Hf Hf O O Hf Hf O O Hf Hf O Hf O O Hf O O O O O O O O Hf O Hf O Hf O O O O O O Hf O O O Hf Hf Hf O In Nb In O O Nb Nb O O Nb O O Nb O O O O O O In O O O O In O O O O O O Nb In In O", "tags": "001110000111110001010111100110010101011101101011111100110110000000000011112222222112121111212222121111112121222222222121111222211122121211112111111111111111111111111111111111111111", "positions_angstrom": [[10.264, 2.8, 5.465], [2.263, 7.018, 7.01], [3.593, 2.541, 12.864], [7.456, 2.093, 10.437], [3.806, 7.008, 10.884], [3.798, 2.827, 8.254], [10.419, 5.594, 7.505], [8.931, 3.667, 5.974], [3.517, 6.931, 6.006], [5.022, 7.856, 11.546], [4.528, 1.1, 10.16], [4.625, 2.669, 9.671], [6.408, 7.04, 11.902], [0.095, 2.816, 12.162], [2.628, 7.058, 8.59], [5.298, 7.05, 7.83], [6.586, 6.3, 8.423], [8.267, 4.472, 14.471], [7.691, 7.498, 8.488], [8.857, 6.723, 10.642], [1.378, 5.684, 6.826], [0.2, 1.234, 12.397], [2.763, 1.779, 13.976], [8.928, 2.502, 9.872], [0.481, 0.373, 11.029], [4.754, 1.205, 6.313], [3.985, 2.627, 6.65], [5.364, 9.104, 10.603], [7.023, 9.866, 13.304], [5.816, 10.239, 8.284], [1.142, 0.468, 6.095], [4.489, 8.337, 12.992], [9.658, 3.0, 8.535], [2.314, 2.751, 15.186], [2.437, 2.69, 6.102], [6.211, -0.193, 16.313], [10.167, 6.987, 8.282], [7.451, 6.042, 11.161], [4.002, 3.75, 10.703], [7.155, 0.516, 10.283], [7.506, 3.908, 5.188], [1.582, 8.472, 10.583], [5.688, 10.474, 9.864], [3.308, 9.922, 7.405], [9.443, 0.558, 13.229], [5.055, 7.336, 6.243], [0.58, 9.612, 10.011], [9.082, 7.615, 9.296], [6.548, 5.624, 9.874], [7.464, 2.31, 12.043], [9.554, 9.053, 9.803], [3.976, 4.023, 12.315], [1.452, 8.335, 6.501], [1.031, 9.946, 8.502], [2.298, 7.036, 10.198], [3.686, 0.563, 14.581], [5.306, 8.948, 6.02], [1.343, 5.832, 10.654], [5.512, 4.327, 12.847], [5.923, 6.235, 5.378], [10.247, 4.506, 8.687], [1.723, 9.815, 7.08], [6.281, 4.722, 5.949], [6.855, 5.044, 7.438], [4.933, 3.802, 6.021], [8.547, 2.899, 7.357], [9.44, 5.187, 6.284], [0.447, 2.175, 7.95], [0.943, 2.064, 6.38], [4.836, 10.209, 6.978], [2.347, 2.443, 16.791], [8.56, 9.77, 13.728], [1.358, 3.432, 17.603], [4.518, 3.323, 19.032], [1.126, 6.081, 25.42], [1.121, 8.523, 25.481], [9.876, 2.135, 25.058], [2.872, 6.13, 23.461], [4.622, 6.08, 25.418], [2.873, 0.883, 23.477], [2.872, 7.376, 25.05], [6.285, 0.8, 21.332], [2.952, 10.079, 19.855], [9.872, 8.855, 23.668], [7.816, 7.082, 20.735], [6.375, 2.135, 25.059], [2.594, 6.326, 16.321], [6.931, 1.705, 16.739], [2.354, 7.772, 21.005], [3.043, 5.924, 21.29], [6.37, 6.134, 23.46], [4.819, 2.115, 20.886], [1.125, 4.718, 23.943], [2.873, 3.601, 23.662], [8.124, 8.523, 25.483], [1.124, 3.28, 25.477], [8.151, 10.156, 21.865], [9.873, 7.379, 25.051], [6.286, 2.161, 18.581], [8.57, 8.68, 18.279], [1.094, 5.163, 21.646], [10.164, 7.918, 20.866], [4.598, -0.276, 21.848], [9.712, 5.97, 21.264], [4.623, 9.97, 23.959], [1.146, -0.182, 21.786], [9.876, 6.131, 23.464], [1.127, 3.71, 19.586], [8.124, 9.971, 23.961], [6.375, 3.606, 23.664], [8.124, 0.838, 25.436], [2.874, 2.133, 25.059], [1.123, 9.97, 23.96], [9.877, 3.601, 23.66], [8.127, 4.717, 23.94], [1.127, 0.836, 25.436], [4.621, 8.521, 25.479], [9.911, 1.28, 21.316], [4.624, 0.835, 25.434], [6.456, 4.402, 19.857], [10.296, 6.437, 16.221], [0.896, 6.089, 18.845], [3.012, 4.682, 19.775], [6.374, 8.859, 23.672], [8.127, 3.28, 25.474], [6.374, 0.887, 23.477], [6.372, 7.377, 25.05], [4.631, 4.854, 21.91], [8.322, 8.922, 20.249], [10.586, 5.839, 13.58], [4.623, 4.717, 23.942], [2.872, 8.856, 23.668], [8.133, 4.876, 21.922], [9.874, 0.882, 23.478], [4.858, 7.105, 20.677], [8.121, 6.083, 25.414], [6.393, 9.765, 19.94], [2.968, 1.153, 21.206], [3.23, 7.72, 18.292], [2.709, 2.265, 19.558], [4.623, 3.278, 25.475], [8.076, 3.296, 19.317], [4.548, 8.704, 19.554], [6.361, 5.762, 21.288], [8.52, 0.771, 17.296], [5.313, 9.708, 14.399], [1.321, 7.153, 17.451], [10.432, 4.842, 11.772], [9.574, 4.614, 19.788], [0.905, 8.945, 18.46], [7.093, 3.52, 13.437], [7.481, 8.821, 16.806], [9.409, 8.428, 13.269], [9.941, -0.216, 19.941], [4.545, 6.687, 16.981], [8.05, 3.598, 17.296], [4.834, 5.157, 17.933], [10.611, 7.452, 14.379], [1.478, 0.955, 13.416], [1.074, 2.386, 21.405], [8.584, 9.486, 15.364], [6.621, 2.351, 14.833], [10.058, 2.2, 19.308], [4.023, 8.52, 15.625], [10.421, 0.508, 17.945], [3.03, 5.144, 12.917], [8.138, 4.817, 11.948], [5.716, 8.121, 17.903], [7.99, 2.042, 20.97], [3.48, 6.78, 14.069], [3.902, 2.54, 17.271], [5.022, 6.104, 15.315], [1.777, 8.012, 13.807], [1.692, 0.877, 16.879], [7.479, 7.094, 16.207], [6.261, 2.885, 9.644], [1.211, 9.019, 20.32], [2.35, 9.731, 15.509], [8.585, 5.29, 16.279], [0.742, 8.619, 16.038]]}, "run_times": ["melt and quench of 2 cells with the learned potential PET-MAD, 64 runs (180 atoms): 2,372 to 5,645 s each on 4 vCPUs (AMD EPYC, Intel Xeon).", "r²SCAN relaxation, 128 runs (180 atoms): 135 to 1,018 s each on 16 vCPUs (AMD EPYC, Intel Xeon).", "HSE06 single point, 4 runs (180 atoms): 771 to 895 s each on 16 vCPUs (AMD EPYC)."]}